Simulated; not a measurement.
{"formula": "Rb6AgCl5", "space_group": "C2/m", "property": "spin–orbit splittings at the band edges", "method": {"name": "r²SCAN with spin–orbit coupling", "program": "dft", "known_error": "In our tests on 11 semiconductors with no atom heavier than tellurium, r²SCAN's split-off energies were typically 5% under the measured ones (in Carrier and Wei, arXiv:cond-mat/0403409), while its gaps are usually too narrow, and its spin splittings have had only one test against measurement (Sakano et al., arXiv:1205.3005)."}, "notes": ["The bands, and so the gap, were made self-consistent with spin–orbit coupling, with no atom moved.", "The crystal has an inversion, which with time reversal keeps every level twofold, so no band's spins are split.", "Coordinates of k are in the reciprocal axes of the conventional cell.", "The remaining notes are on the crystal's structure and ground state.", "r²SCAN+rVV10 puts Cu's and Ag's filled d levels too high, so such a compound's gap is typically 1 to 2 eV too narrow, and can close."], "values": {"r²SCAN_gap_without_the_coupling_eV": 3.06, "r²SCAN_gap_with_the_coupling_eV": 3.06, "valence_top_at": "near k = (0.58, 0, 0.17)", "conduction_bottom_at": "zone-boundary point k = (0, 0, 0.5)", "valence_spin_splitting_meV": 0, "valence_spin_splitting_coefficient_α_eV_Å": 0, "conduction_spin_splitting_meV": 0, "conduction_spin_splitting_coefficient_α_eV_Å": 0}, "structure": {"cell": {"a": 8.132, "b": 14.079, "c": 8.125, "beta": 109.52}, "sites": [["Rb", "4i", 0.2607, 0, 0.7433], ["Rb", "8j", 0.2409, 0.3266, 0.7435], ["Ag", "2a", 0, 0, 0], ["Cl", "2d", 0, 0.5, 0.5], ["Cl", "4g", 0, 0.3329, 0], ["Cl", "4h", 0, 0.1631, 0.5]], "relaxed_in": "r²SCAN+rVV10", "starting_structure": "a calculated one from the Alexandria database"}, "ground_state": {"method": "r²SCAN+rVV10", "program": "dft", "energy_above_hull_meV_per_atom": 65, "magnetic_order": "none"}, "notes_on_the_results": {"notes": ["Without the coupling, neither edge is a threefold level that lies clear of the other bands, so no split-off energy is given."]}, "run_times": {"this_property": ["r²SCAN single point, 2 runs (12 atoms): 12 s (3×3×3 k-mesh) and 19 s (100 k-points) on 4 vCPUs (Intel Xeon).", "r²SCAN single point with band energies, 2 runs (12 atoms, 3×3×3 k-mesh): 6 s (bands at 76 k-points) and 13 s (bands at 59 k-points) on 16 vCPUs.", "r²SCAN single point with band energies (12 atoms, 3×3×3 k-mesh, bands at 17 k-points): 19 s on 4 vCPUs (Intel Xeon).", "r²SCAN+SOC single point with band energies (12 atoms, 3×3×3 k-mesh, with a search for the band edges over many further k-points): 12 s on 16 vCPUs (Intel Xeon).", "Together these used 12 vCPU-minutes."]}}